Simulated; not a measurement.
{"formula": "WNi4Rh", "space_group": "C2/m", "property": "electric field gradients and quadrupole couplings", "method": {"name": "r²SCAN", "program": "our DFT code", "known_error": "In our tests on 74 crystals, none a known magnet or with a U, 83 quadrupole couplings lay typically 10% from the measured ones, but small ones can be far off, and in four salts with nearly degenerate d orbitals Fe's Mössbauer splittings were mostly 1.6 to 3 times too large."}, "notes": ["The gradients are for atoms at rest. Vzz is the tensor's principal value of largest size. A coupling is the size of eQVzz/h, for the isotope's tabulated quadrupole moment Q (Stone, IAEA, INDC(NDS)-0833, 2021). A site's number counts its element's sites in the structure's order.", "Spin–orbit coupling is left out, which can move the gradients at and beside W. In our tests it moved some heavy elements' by next to nothing, and Bi's in Bi₂Se₃ by over half.", "We haven't compared a gradient at W with measurement, so the known error doesn't cover it.", "The gradients are those of the magnetic state, whose order, uneven filling of the orbitals or slight distortion can give a site a gradient or an asymmetry that the structure's symmetry forbids. Where it makes a site's atoms differ, the largest is given. An NQR line leaves out the hyperfine field of that order, which would split it."], "caution": "Some of these results are doubtful; see the notes after them.", "structure": {"cell": {"a": 4.456, "b": 7.618, "c": 4.441, "beta": 109.35}, "sites": [["W", "2a", 0, 0, 0], ["Ni", "4g", 0, 0.3317, 0], ["Ni", "4h", 0, 0.1672, 0.5], ["Rh", "2d", 0, 0.5, 0.5]], "relaxed_in": "r²SCAN", "starting_structure": "a calculated one from the Alexandria database"}, "values": {"sites": {"W": {"Vzz_1e21_V_per_m2": 3.83, "asymmetry": 0.48}, "Ni1": {"Vzz_1e21_V_per_m2": 2.84, "asymmetry": 0.37, "Vzz_axis": "along b (along its bonds to Ni and W)", "isotope": "61Ni", "quadrupole_coupling_size_MHz": 11.1, "highest_NQR_line_MHz": 5.68}, "Ni2": {"Vzz_1e21_V_per_m2": -1.53, "asymmetry": 0.81, "Vzz_axis": "at 90° to its shortest bond (to Rh)", "isotope": "61Ni", "quadrupole_coupling_size_MHz": 6.0, "highest_NQR_line_MHz": 3.31}, "Rh": {"Vzz_1e21_V_per_m2": 4.74, "asymmetry": 0.19}}}, "ground_state": {"method": "r²SCAN", "program": "our DFT code", "energy_above_hull_meV_per_atom": 88, "magnetic_order": "ferromagnetic"}, "notes_on_the_results": {"notes": ["By Löwdin's projections, Ni1's d orbitals hold 8.80 electrons, and dxy + dx²−y² − (dxz + dyz)/2 − dz² is +0.08, with z along the axis of Vzz; Ni2's d orbitals hold 8.78 electrons, and dxy + dx²−y² − (dxz + dyz)/2 − dz² is −0.05, with z along the axis of Vzz. These counts move charge from anions to cations, so they compare only between sites with like neighbours, and to about 0.03 electron. A positive imbalance makes Vzz more positive, but uneven p orbitals, which aren't counted, often outweigh it.", "The gradient at Ni1 and Ni2 is less sure than the known error says. In our repeats of gradients over 0.3 × 10²¹ V/m² that passed our other checks, our DFT code's and VASP's sizes differed by over a quarter at 17 of 48 sites of Ni and 12 of 44 of Ir, against 4% of all others.", "At W and Rh, a coarser mesh of k-points may change the gradient by up to a quarter, or by 0.04 × 10²¹ V/m² where it is small.", "Where the asymmetry is near 1, Vzz's sign and axis say little.", "The remaining notes are on the crystal's structure and ground state.", "DFT often gives a metal weak moments that the real one lacks, so this one's may not be real."]}, "run_times": {"this_property": ["Our DFT code, r²SCAN single point with electric field gradients, 2 runs (6 atoms, spin-polarised): 1.7 min (2,744 k-points) and 3.7 min (5,616 k-points) on 16 vCPUs (Intel Xeon).", "Our DFT code, r²SCAN single point (6 atoms, 1,452 k-points, spin-polarised): 71 s on 16 vCPUs (Intel Xeon).", "Together these used 1.8 vCPU-hours."]}}